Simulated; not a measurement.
{"formula": "Sr2Mg12Pd7", "space_group": "P-6", "property": "plasma frequency and Fermi velocity", "method": {"name": "r²SCAN", "program": "The DFT code and BoltzTraP2 26.3.1", "known_error": "In our tests on 28 metals, its plasma frequencies missed the measured ones by 13% in the median and were mostly too high, most of all in the magnets Fe and FeSn, at 1.7 and 2.6 times the measured."}, "notes": ["BoltzTraP2 interpolated the bands from 3038 irreducible k-points. The sums over the Fermi surface are at 300 K, without spin–orbit coupling. The plasma frequency is Drude's, unscreened. All electrons are taken to have one mean free path λ, which isn't calculated. Correlations that make electrons heavier are left out."], "values": {"plasma_frequency_eV": 4.0, "rms_fermi_velocity_1e5_m_per_s": 6.17, "resistivity_times_mean_free_path_1e-16_ohm_m2": 20.1, "lowest_plasma_frequency_eV": 3.57, "highest_plasma_frequency_eV": 4.75, "resistivity_times_mean_free_path_along_best_axis_1e-16_ohm_m2": 15.1, "resistivity_times_mean_free_path_along_worst_axis_1e-16_ohm_m2": 24.2}, "structure": {"cell": {"a": 10.858, "c": 4.209}, "sites": [["Sr", "1a", 0, 0, 0], ["Sr", "1d", "1/3", "2/3", 0.5], ["Mg", "3j", 0.1021, 0.3863, 0], ["Mg", "3j", 0.3908, 0.2099, 0], ["Mg", "3k", 0.0516, 0.7612, 0.5], ["Mg", "3k", 0.5451, 0.1187, 0.5], ["Pd", "1e", "2/3", "1/3", 0], ["Pd", "3j", 0.0652, 0.6133, 0], ["Pd", "3k", 0.2575, 0.0434, 0.5]], "relaxed_in": "r²SCAN", "starting_structure": "a calculated one from the Alexandria database"}, "ground_state": {"method": "r²SCAN", "program": "dft", "energy_above_hull_meV_per_atom": 21, "magnetic_order": "none"}, "notes_on_the_results": {"notes": ["The plasma frequency is 3.57 eV in the ab plane and 4.75 along c, with a root mean square of 4.00. On their own k-mesh, these sums have 0.33 states per eV and atom at the Fermi level.", "The resistivity times λ is 24.2 × 10⁻¹⁶ Ω m² in the ab plane and 15.1 along c, with a harmonic mean of 20.1."]}, "run_times": {"this_property": ["r²SCAN single point with band energies, 15 runs (21 atoms, 160 k-points): from 27 s (bands at 30 k-points) to 6.2 min (bands at 320 k-points) on 16 vCPUs, summing to 36 min.", "BoltzTraP2, band interpolation and Boltzmann transport, 6 runs (21 atoms): from 5 s (10 bands, 30 irreducible k-points) to 57 s (11 bands, 3,038 irreducible k-points) on 4 vCPUs (AMD EPYC), summing to 88 s.", "Together these used 9.7 vCPU-hours."]}}